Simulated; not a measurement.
{"formula": "CaLaZn4", "space_group": "Immm", "property": "orbital make-up of the electronic states", "method": {"name": "r²SCAN, with Löwdin's projections of the states", "program": "our DFT code", "known_error": "In our tests on 61 crystals, our DFT code and VASP agreed within 0.05 eV on a centre and 1 point on a share nine times in ten, but another choice of orbitals often changes a share by 10 to 60% of itself, and typically moves a centre by 0.1 eV, or by 0.3 for an early metal's d and 0.7 for a metal's p."}, "notes": ["Our DFT code projects the states on free atoms' orbitals, made orthogonal by Löwdin's method, and our own script averages over energy, so counts and shares are approximate.", "A shell's centre is the mean energy of the middle 80% of its filled states, over all its element's atoms, and its marks are the means around their 10% and 90% points. Its count includes its share of the bonds, so a formally empty shell has one too.", "In our tests against measurement (in arXiv:1505.05245 and arXiv:2007.11150), r²SCAN put the d states of Zn and Cd 1.6 to 3.2 eV too high.", "Energies are from the Fermi level, and states are counted down to −12 eV, or −17 for La 5d and Zn 3d. A shell may have gaps between its marks, so its centre is a mean and needn't be a level. Weight in a distant band can pull a mark far out, and the centre too.", "Densities of states are of both spins, and are converged to about 5%, except beside narrow peaks and in dips. Those at the Fermi level are averaged over about 0.1 eV, so beside a steep edge they take in its tail.", "The empty d shell of Ca is projected on for the shares, and not for the counts.", "The d shells of Ca and La are wide enough to take in part of the neighbours' states, so their weight in the filled states and at the Fermi level can be too high.", "The f shell of La is empty in the free atom, so its count is mixed in from other states, and its weight in the filled states and at the Fermi level depends much on the projection."], "caution": "Some of these results are doubtful; see the notes after them.", "values": {"filled_shells": {"La 5d": {"electrons_per_atom": 3.1, "centre_eV": -1.82, "lower_mark_eV": -5.4, "upper_mark_eV": -0.2}, "La 4f": {"electrons_per_atom": 0.2, "centre_eV": -1.09, "lower_mark_eV": -4.6, "upper_mark_eV": -0.1}, "Zn 3d": {"electrons_per_atom": 10.0, "centre_eV": -7.27, "lower_mark_eV": -7.6, "upper_mark_eV": -6.9}}, "states_at_the_fermi_level_per_eV_per_atom": 0.71, "mean_states_per_eV_per_atom_in_ranges_from_the_fermi_level": {"−1.5 to 0 eV": 0.56, "−0.3 to 0 eV": 0.7, "0 to 0.3 eV": 0.59, "0 to 1.5 eV": 0.57}, "shares_at_the_fermi_level_percent": {"La 5d": 34, "Ca 3d": 16, "La 4f": 4, "Zn 3d": 1, "the rest": 46}, "states_at_the_fermi_level_per_eV_per_atom_of_its_element": {"Ca 3d": 0.67, "La 5d": 1.46, "La 4f": 0.15, "Zn 3d": 0.008}}, "structure": {"cell": {"a": 4.541, "b": 7.67, "c": 7.682}, "sites": [["Ca", "2a", 0, 0, 0], ["La", "2d", 0.5, 0, 0.5], ["Zn", "8l", 0, 0.2459, 0.3334]], "relaxed_in": "r²SCAN", "starting_structure": "a calculated one from the Alexandria database"}, "ground_state": {"method": "r²SCAN", "program": "our DFT code", "energy_above_hull_meV_per_atom": 15, "magnetic_order": "none"}, "notes_on_the_results": {"notes": ["Within 1.5 eV of the Fermi level the density of states, per eV and atom and averaged over about 0.1 eV, is highest (0.81) at +0.90 eV. It stays above half of that from −1.08 to +1.28 eV. Within 1.5 eV of the Fermi level it is lowest (0.28) at the lower end of that range.", "The rest of the states lies in shells that aren't named, such as most elements' outer s, or in no orbital, as between the atoms. At the Fermi level it is so large that the named shells are a poor description. Most metals' empty p shells aren't projected on, so their neighbours' counts and shares take in part of that weight.", "The remaining notes are on the crystal's structure and ground state.", "Another structure of this formula, one from OQMD in space group Imm2, lies 15 meV per atom below the crystal."]}, "run_times": {"this_property": ["Our DFT code, r²SCAN single point with density of states, 2 runs (6 atoms, 9×9×9 k-mesh, 17×17×17 k-mesh for the density of states): 24 to 36 s each on 16 vCPUs (AMD EPYC).", "Of these, the runs added for the analysis of the shells (methods run: r²SCAN) used 6.4 vCPU-minutes.", "Of these, the runs added for the analysis of the Fermi level (methods run: r²SCAN) used 9.6 vCPU-minutes.", "A calculation may also rest on runs that weren't added for it."]}}